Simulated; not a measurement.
{"formula": "BaAg2MgV2O8", "space_group": "P-3", "property": "point defect", "of": {"defect": "N on O's site", "site": ["O", "6g", 0.0897, 0.3331, 0.6757]}, "method": {"name": "HSE06 supercell at one k-point, with the atoms held where r²SCAN left them after a search in PBEsol, and corrected for its size", "program": "VASP 6.6.1, with our DFT code for the band gap and the permittivities, and pydefect 0.10.1 for the correction"}, "notes": ["VASP then ran HSE06 on six of the defect's structures and on the perfect cell, with the atoms held. Those are the states that were stable in r²SCAN or might become so, and the hybrid hasn't tested any other charge. The valence-band top is the perfect cell's highest level, moved by r²SCAN's step from its k-point to the true top, and the gap of 4.4 eV is HSE06's by our DFT code.", "Only the nearest neighbours are listed, so longer bonds may be left out.", "The remaining notes are on the crystal's structure and ground state.", "r²SCAN puts Cu's and Ag's filled d levels too high, so such a compound's gap is typically 0.8 to 1.5 eV too narrow, and can close."], "caution": "Some of these results are doubtful; see the notes after them.", "structure": {"cell": {"a": 5.509, "c": 7.215}, "sites": [["Ag", "2d", "1/3", "2/3", 0.3175], ["Ba", "1a", 0, 0, 0], ["Mg", "1b", 0, 0, 0.5], ["V", "2d", "1/3", "2/3", 0.7489], ["O", "2d", "1/3", "2/3", 0.9815], ["O", "6g", 0.0897, 0.3331, 0.6757]], "relaxed_in": "r²SCAN", "starting_structure": "a calculated one from the Materials Cloud three-dimensional crystals database, as copied in the data set Massive Atomic Diversity"}, "values": {"host_band_gap_eV": 4.42, "stable_charges": [3, 2, 0, -1], "transition_levels": [{"charges": "+3/+2", "above_valence_band_eV": 0.39, "below_conduction_band_eV": 4.04}, {"charges": "+2/0", "above_valence_band_eV": 1.19, "below_conduction_band_eV": 3.23}, {"charges": "0/-1", "above_valence_band_eV": 1.48, "below_conduction_band_eV": 2.94}]}, "ground_state": {"method": "r²SCAN", "program": "our DFT code", "energy_above_hull_meV_per_atom": 0, "magnetic_order": "none"}, "notes_on_the_results": {"notes": ["Charges from +3 to −1 were calculated, in a supercell of 84 atoms whose images lie 9.5 Å apart. There, at one mean-value k-point, away from Γ, VASP relaxed 17 defect structures with PBEsol, and then, with r²SCAN, the best at each charge that the defect held. A relaxation stops, often at its first step in the second functional, once it is predicted to gain under 4 meV more in the first or 8 meV in the second, and that gain is counted. One that runs out of steps may have up to 50 meV left. The size correction (after Kumagai and Oba) uses a static permittivity of 10.4 to 16.7 by axis. Of two sites it is on the one that is lowest at a charge of −1, by 0.09 eV in PBEsol. Its other charges were started only there, and on another site its levels may differ.", "As the Fermi level rises through the gap, the defect's charge goes from +3 to +2, then 0, then −1. (+3/+2) lies 0.39 eV above the valence-band top and 4.04 eV below the conduction-band bottom. (+2/0) lies 1.19 eV above the valence-band top and 3.23 eV below the conduction-band bottom. It takes more than one electron at once (negative U), and there the charge +1 lies 0.27 eV higher. (0/−1) lies 1.48 eV above the valence-band top and 2.94 eV below the conduction-band bottom.", "Counting from the valence-band top, the study from r²SCAN's energies, in the same gap, has (+3/+2) at 0.65 eV; (+2/+1) at 0.95 eV; (+1/0) at 1.15 eV; (0/−1) at 1.66 eV.", "At a charge of −1, it has 1 V at 1.72 Å and 1 Mg at 2.11 Å, where O had 1 V at 1.73 Å and 1 Mg at 2.08 Å, and lies 0.4 Å off the site. At a charge of 0, with one unpaired electron and 65% of the atoms' spin on one N and one Ag, it has 1 V at 1.78 Å and 1 Mg at 2.14 Å, where O had 1 V at 1.73 Å and 1 Mg at 2.08 Å, and lies 0.6 Å off the site. At a charge of +2, with one unpaired electron and 75% of the atoms' spin on one N and one O, it has 1 O at 1.33 Å and 1 V at 1.92 Å, where O had 1 V at 1.73 Å and 1 Mg at 2.08 Å (of which 1 Mg is now 2.31 Å away), and lies 0.4 Å off the site, and one O atom has moved 1.5 Å towards the defect's site. At a charge of +3, it has 1 O at 1.26 Å, where O had 1 V at 1.73 Å and 1 Mg at 2.08 Å (of which 1 Mg is now 2.56 Å away and 1 V is now 1.99 Å away), and lies 0.5 Å off the site, and one O atom has moved 1.5 Å towards the defect's site.", "At a charge of +3, HSE06 leaves a force of 1.7 eV/Å, net of any in the perfect cell, on an atom, so that state might gain up to some tenths of an eV by relaxing.", "In r²SCAN another spin lay about as low at a charge of +1. The hybrid wasn't run with that spin, so such a charge may be more stable than it seems here.", "In the study in r²SCAN, the last hole at a charge of +3 is bound hardly more deeply, if at all, than one that traps itself in the perfect crystal, which gains 0.67 eV with its self-interaction avoided. So it may belong or pass to the host, and that charge may not be stable. In such a compound of V, HSE06's gap may be too wide as well as too narrow, and the levels' depths err with it."], "on_the_method": {"known_error": "Only two deep acceptors' levels were checked, which were 0.06 and 0.13 eV deeper than measured."}}, "run_times": {"this_property": ["Our DFT code, r²SCAN single point (14 atoms, 4×4×4 k-mesh): 8 s on 4 vCPUs (AMD EPYC).", "Our DFT code, HSE06 single point with band energies (14 atoms, 24 k-points, bands at 2 k-points): 29 s on 16 vCPUs (AMD EPYC).", "Our DFT code, r²SCAN single point with band energies (14 atoms, 108 k-points, bands at 4 k-points): 10 s on 4 vCPUs (AMD EPYC).", "Our DFT code, r²SCAN DFPT Γ-point phonons, permittivity and Born charges with their ground state (14 atoms, 4×4×4 k-mesh, further k-points of its own for the field's response): 22 s on 16 vCPUs (AMD EPYC).", "Our DFT code, r²SCAN DFPT Γ-point phonons with their ground state (14 atoms, 192 k-points): 46 s on 16 vCPUs (AMD EPYC).", "pydefect, finite-size charge corrections, 28 runs: 2 to 5 s each on 4 vCPUs, summing to 74 s.", "Its runs, timed or not, include those on the perfect crystal, and the semilocal search for the defect's structures."]}}